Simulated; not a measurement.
{"formula": "KPdScCl6", "space_group": "P312", "property": "band gap", "method": {"name": "HSE06, without phonons or spin–orbit coupling", "program": "dft", "known_error": "In our one test on a magnet of a 4d or 5d metal HSE06's gap was about 2 eV wider than the measured one, and in 44 magnetic insulators of 3d metals it missed by 0.7 eV on average."}, "notes": ["Whether the gap is direct is judged in the zone of the magnetic cell, which is twice as large as the crystal's primitive cell and folds its bands.", "Excitations within a partly filled d shell can absorb light far below this gap.", "The remaining notes are on the crystal's structure and ground state.", "r²SCAN+rVV10 can choose the wrong magnetic order, or give one to a crystal that really has none."], "values": {"band_gap_eV": 2.69, "gap_type": "indirect, but nearly direct", "least_direct_gap_eV": 2.71}, "structure": {"cell": {"a": 6.459, "c": 6.796}, "sites": [["K", "1a", 0, 0, 0], ["Pd", "1d", "1/3", "2/3", 0.5], ["Sc", "1f", "2/3", "1/3", 0.5], ["Cl", "6l", 0.3676, 0.0037, 0.7112]], "relaxed_in": "r²SCAN+rVV10", "starting_structure": "a calculated one from the Alexandria database"}, "ground_state": {"method": "r²SCAN+rVV10", "program": "dft", "energy_above_hull_meV_per_atom": 45, "band_gap_eV": 1.49, "magnetic_order": "antiferromagnetic"}, "run_times": {"this_property": ["HSE06 single point with band energies (18 atoms, 32 k-points, bands at 2 k-points, spin-polarised): 96 s on 16 vCPUs (AMD EPYC)."]}}